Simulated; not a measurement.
{"formula": "RbClO2", "space_group": "Cmcm", "property": "band gap under pressure", "method": {"name": "r²SCAN, from cells of slightly less and more volume with the shape and atoms relaxed, at 0 K", "program": "dft", "known_error": "In our tests of r²SCAN on nine mostly stiff crystals without moments, the gap's dE/d ln V was on average 1.0 eV from the measured one and its dE/dP 7 meV per GPa, though a soft crystal's error per GPa can be many times that."}, "notes": ["The remaining notes are on the crystal's structure and ground state.", "The gap in r²SCAN is typically 20 to 30% too narrow, by our tests."], "caution": "Some of these results are doubtful; see the notes after them.", "values": {"gap_slope_with_pressure_meV_per_GPa": -70.2, "gap_slope_with_log_volume_eV": 1.35, "least_direct_gap_slope_with_log_volume_eV": -0.02, "hydrostatic_bulk_modulus_GPa": 19.2}, "structure": {"cell": {"a": 6.351, "b": 6.46, "c": 7.811}, "sites": [["Rb", "4a", 0, 0, 0], ["Cl", "4c", 0, 0.4664, 0.25], ["O", "8g", 0.2011, 0.3242, 0.25]], "relaxed_in": "r²SCAN", "starting_structure": "a calculated one from the Materials Project"}, "ground_state": {"method": "r²SCAN", "program": "dft", "energy_above_hull_meV_per_atom": 357, "band_gap_eV": 2.87, "magnetic_order": "none"}, "notes_on_the_results": {"notes": ["With 2% less and more volume (steps of 0.02 in ln V), and the shape and atoms relaxed, the pressure changes by +0.40 and −0.36 GPa, which is a bulk modulus of 19.2 GPa. Each 1% of volume changes a by 0.00%, b by 0.58% and c by 0.43%.", "The r²SCAN gap changes by −27 meV when squeezed and by +27 meV when stretched, so dE/d ln V is 1.35 eV and dE/dP is −70.2 meV per GPa.", "The least direct gap changes by 0 meV when squeezed and by 0 meV when stretched, so its dE/d ln V is −0.02 eV and its dE/dP is 0.9 meV per GPa.", "A slope of under 1 eV in the volume is within the method's error, so even its sign is unsure."]}, "run_times": {"this_property": ["r²SCAN relaxation in a fixed cell, 6 runs (8 atoms, 240 k-points): from 4 s (1 step) to 15 s (4 steps) on 16 vCPUs, summing to 53 s.", "r²SCAN single point with band energies, 3 runs (8 atoms, 75 k-points, bands at 54 k-points): 11 to 12 s each on 4 vCPUs (Intel Xeon), summing to 35 s.", "Together these used 16 vCPU-minutes."]}}